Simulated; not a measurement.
{"formula": "CsCrO3F", "space_group": "Cc", "property": "band gap", "method": {"name": "HSE06, without phonons or spin–orbit coupling, but for the values that name the coupling", "program": "dft", "known_error": "We have no test on chromates, and in our tests on 35 oxides of other early transition metals with wide gaps, HSE06 lay 1.0 eV above the measured edge of absorption on average."}, "notes": ["The chromate ion also absorbs light below this gap, by an excitation within the ion, so the gap is no edge of absorption."], "caution": "The crystal's structure or ground state is in some doubt; see the notes after the results.", "structure": {"cell": {"a": 8.13, "b": 7.956, "c": 8.242, "beta": 118.37}, "sites": [["Cs", "4a", 0, 0.1398, 0], ["Cr", "4a", 0.0137, 0.3455, 0.5033], ["O", "4a", 0.0993, 0.2249, 0.4064], ["O", "4a", 0.1725, 0.4665, 0.6479], ["O", "4a", 0.4233, 0.2657, 0.1024], ["F", "4a", 0.3375, 0.0285, 0.8351]], "relaxed_in": "r²SCAN", "starting_structure": "a calculated one from the Materials Project"}, "values": {"band_gap_eV": 4.44, "gap_type": "direct", "valence_top_at": "Γ", "conduction_bottom_at": "Γ", "least_direct_gap_eV": 4.44, "band_gap_with_spin_orbit_eV": 4.44}, "ground_state": {"method": "r²SCAN", "program": "dft", "energy_above_hull_meV_per_atom": 0, "band_gap_eV": 3.18, "magnetic_order": "none"}, "notes_on_the_results": {"notes": ["Spin–orbit coupling doesn't change the gap in r²SCAN on this structure, and so is taken not to change HSE06's.", "The remaining notes are on the crystal's structure and ground state.", "The crystal's relaxation moved far from the starting structure."]}, "run_times": {"this_property": ["HSE06 single point with band energies (12 atoms, 30 k-points, bands at 4 k-points): 28 s on 16 vCPUs (Intel Xeon Platinum 8124M).", "r²SCAN+SOC single point with band energies (12 atoms, 36 k-points, with a search for the band edges over many further k-points): 21 s on 16 vCPUs (AMD EPYC).", "Together these used 13 vCPU-minutes.", "Of these, the runs added for a study of the band edges with spin–orbit coupling (methods run: r²SCAN+SOC) used 5.6 vCPU-minutes.", "A calculation may also rest on runs that weren't added for it."]}}